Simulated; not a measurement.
{"material": "GaN with Sr on 4.17% of the cation sites and Ge on 4.17% of the cation sites, stress-free", "series": ["GaN with 2 X on cation sites and 2 Ge on cation sites, in a cell of 48 formula units, stress-free: the element X changes", "GaN with 2 Sr on cation sites and 2 X on cation sites, in a cell of 48 formula units, stress-free: the element X changes", "GaN with n Sr on cation sites and n Ge on cation sites, in a cell of 48 formula units, stress-free: the number n changes"], "method": "Plane-wave PAW DFT in our DFT code, with static nuclei, in a neutral periodic cell of 48 formula units, Ga44Sr2Ge2N48. Structures were searched with the learned potential PET-MAD, which also proposed the steps, and relaxed on r²SCAN+rVV10's forces at the k-point (¼, ¼, ¼). Values in r²SCAN, PBEsol and LDA are each relaxed again in that functional, on its own lattice, and HSE06's are single points on the r²SCAN+rVV10 structures. Energies, gaps and charges are taken on four k-points that include Γ, after a search for lower electronic states, which also tries spin in the main method, and in the others if the gap is narrow. A gap is between the last filled and the first empty level there, a defect's included. The smooth cutoff is centred at 570 eV, or 510 eV in HSE06. The cell's size and c/a are free, and it keeps its hexagonal shape. The cations are in one fixed quasi-random arrangement. Coordinations are Hoppe's effective ones, with their weighted bond lengths. The dopants' and vacancies' sites aren't searched again in the reversed state, so it can differ in energy. Uniform reversal is a climbing elastic band on which the columns of atoms along c are held in step. The atoms are otherwise free. A barrier is its top over the starting state. That top wasn't tested for a second unstable direction, so a lower way may lie beside it. The polarisation is half the charge that a reversal moves along c, by Berry phases. Those phases, and the images' and the reversed state's energies, are at (¼, ¼, ¼). The steepest slope is the field along c at which the band's own path would run downhill throughout. Nothing is relaxed in a field, so it only estimates the intrinsic coercive field. Real films switch by nuclei and moving walls, at lower fields. The free path holds no atoms, and its barrier depends on the cell's size. It was searched with PET-MAD, on which its way between the saddles rests. The other methods have only the saddle that is highest in the main one.", "known_errors": ["The checks against measurements give mean differences, for r²SCAN+rVV10 unless another method is named. Our marks were set beforehand. A value's is in brackets, and changes between compositions or stresses have to be within 50% of their size, with 80% going the right way.", "The polarisation, against the remanent one of AlScN, AlBN, AlYN, AlGdN, GaScN and ZnMgO films: 7% off on 15 values (mark 10%); the changes are 37% off; 6 of 6 go the right way. This met our marks.", "The steepest slope of a uniform reversal's energy against its polarisation, in stress-free cells, against alloy films' coercive fields: 4.0 times as large on 9 values (mark 50%). This missed our marks. In clamped AlScN it's 6 times. Films switch by nuclei and moving walls.", "That slope's relative changes, against those of coercive fields: the changes are 39% off; 12 of 14 go the right way. This met our marks.", "Barriers have no measured values. Other dopants weren't checked, nor the effects of vacancies.", "VASP's r²SCAN+rVV10 differs by 1% on 6 barriers (of 228 meV per formula unit on average).", "In undoped crystals, on 24 barriers (of 409 meV per formula unit on average), the differences from the RPA are 3% for r²SCAN+rVV10, 4% for r²SCAN, 8% for PBEsol, 4% for LDA and 2% for HSE06.", "The free path is searched twice, the second time harder, and the lower sound one is kept. ", "Our DFT code warns that the Berry phases' mesh is coarse, but 2×2×4 k-points changed 7 polarisations by 0.2% at most.", "Another quasi-random arrangement of the dopants changed 12 uniform barriers by 4% on average, and 19 meV per formula unit at most."], "starting_state": {"r²SCAN+rVV10": {"a_A": 3.206, "c_A": 5.215, "c_over_a": 1.627, "mean_u": 0.377, "least_and_most_buckling_of_a_column_A": [0.41, 0.72], "volume_per_cation_site_A3": 23.2, "by_element": {"Ga": {"coordination": 4.0, "bond_A": 1.948, "bader_charge_e": 1.66}, "Sr": {"coordination": 4.0, "bond_A": 2.353, "bader_charge_e": 1.44}, "Ge": {"coordination": 4.0, "bond_A": 1.88, "bader_charge_e": 2.06}, "N": {"coordination": 3.8, "bond_A": 1.946, "bader_charge_e": -1.67}}}, "gap_eV": {"r²SCAN+rVV10": 1.91, "HSE06": 2.86}}, "uniform_reversal": {"by the layered hexagonal structure": {"motion": "Each buckled layer flattens, and buckles the other way.", "barrier_meV_per_formula_unit": {"r²SCAN+rVV10": 479.8, "r²SCAN": 485.8, "PBEsol": 451.8, "LDA": 469.1, "HSE06": 482.6}, "polarisation_uC_per_cm2": {"r²SCAN+rVV10": 131.7, "r²SCAN": 131.0, "PBEsol": 131.2, "LDA": 134.0}, "steepest_slope_as_a_field_there_and_back_MV_per_cm": {"r²SCAN+rVV10": [42.5, 43.0], "r²SCAN": [41.3, 41.5], "PBEsol": [40.7, 41.2], "LDA": [42.4, 42.9]}, "reversed_state's_energy_meV_per_formula_unit": {"r²SCAN+rVV10": 2.5, "r²SCAN": 2.4, "PBEsol": 2.4, "LDA": 2.6}, "r²SCAN+rVV10": {"anions'_mean_travel_against_the_cations_A": 1.283, "effective_charge_of_an_anion_over_that_travel_e": -2.97, "images": {"charge_switched_uC_per_cm2": [0.0, 5.7, 16.0, 33.4, 59.7, 93.7, 132.4, 171.1, 204.6, 230.2, 247.4, 257.6, 263.3], "energy_meV_per_formula_unit": [0.0, 22.4, 86.0, 183.1, 310.3, 430.3, 480.4, 429.9, 311.0, 186.1, 88.8, 25.3, 2.5], "largest_force_left_eV_per_A": 0.07}}, "top": {"r²SCAN+rVV10": {"a_A": 3.342, "c_A": 4.707, "c_over_a": 1.409, "mean_u": 0.5006, "least_and_most_buckling_of_a_column_A": [-0.01, 0.0], "volume_per_cation_site_A3": 22.76, "by_element": {"Ga": {"coordination": 3.6, "bond_A": 1.947, "bader_charge_e": 1.69}, "Sr": {"coordination": 4.6, "bond_A": 2.34, "bader_charge_e": 1.41}, "Ge": {"coordination": 4.5, "bond_A": 1.952, "bader_charge_e": 2.09}, "N": {"coordination": 3.5, "bond_A": 1.948, "bader_charge_e": -1.7}}}, "gap_eV": {"r²SCAN+rVV10": 1.64, "HSE06": 2.46}}}}, "lowest_free_path_found": {"search": "PET-MAD relaxed 10 paths, towards 1 reversed state. The one that was kept, by its r²SCAN+rVV10 top, began as the route by the layered hexagonal structure, taken by single columns. It has 21 high summits in PET-MAD, of which r²SCAN+rVV10 refined 2.", "barrier_meV_per_formula_unit": {"r²SCAN+rVV10": 108.4, "r²SCAN": 102.9, "PBEsol": 101.7, "LDA": 108.6, "HSE06": 99.9}, "r²SCAN+rVV10": {"barrier_eV_per_cell": 5.2, "barrier_over_the_lowest_uniform_one": 0.23, "columns_at_the_top": {"under a fifth of the way": 9, "on their way": 1, "over four fifths of the way": 14}}, "top": {"r²SCAN+rVV10": {"a_A": 3.221, "c_A": 5.281, "c_over_a": 1.639, "mean_u": 0.5236, "least_and_most_buckling_of_a_column_A": [-0.71, 0.76], "volume_per_cation_site_A3": 23.73, "by_element": {"Ga": {"coordination": 3.9, "bond_A": 1.944, "bader_charge_e": 1.66}, "Sr": {"coordination": 4.0, "bond_A": 2.371, "bader_charge_e": 1.44}, "Ge": {"coordination": 4.0, "bond_A": 1.885, "bader_charge_e": 2.06}, "N": {"coordination": 3.8, "bond_A": 1.942, "bader_charge_e": -1.67}}}, "gap_eV": {"r²SCAN+rVV10": 1.61, "HSE06": 2.57}}}, "changes": {"from": "GaN, stress-free", "the barrier to uniform reversal by the layered hexagonal structure, in meV per formula unit": {"r²SCAN+rVV10": -10.4, "r²SCAN": -9.6, "PBEsol": -16.3, "LDA": -17.9, "HSE06": -7.1, "methods_agree_on_the_sign": "yes"}, "the barrier on the lowest free path found, in meV per formula unit": {"r²SCAN+rVV10": -17.8, "r²SCAN": -17.1, "PBEsol": -16.8, "LDA": -18.0, "HSE06": -16.5, "methods_agree_on_the_sign": "yes"}, "the polarisation that reverses by the layered hexagonal structure, in μC/cm²": {"r²SCAN+rVV10": -2.5, "r²SCAN": -2.5, "PBEsol": -2.5, "LDA": -2.6, "methods_agree_on_the_sign": "yes"}}, "r²SCAN+rVV10_structure_at_the_top_by_the_layered_hexagonal_structure": {"cell_A": [[10.025, 0.0, 0.0], [0.0, 11.576, 0.0], [0.0, 0.0, 9.414]], "fractional_positions": {"Ga": "0.0011 0.0009 0.9741; 0.1672 0.2506 0.9739; 0.9990 0.1681 0.2155; 0.1645 0.4179 0.2164; 0.9958 0.0014 0.4640; 0.1628 0.2580 0.4636; 0.0005 0.1685 0.7228; 0.1604 0.4167 0.7196; 0.9989 0.4995 0.9706; 0.1641 0.7505 0.9727; 0.9984 0.6643 0.2159; 0.1640 0.9148 0.2201; 0.9940 0.4994 0.4676; 0.1584 0.7436 0.4653; 0.9998 0.6641 0.7221; 0.1607 0.9157 0.7184; 0.3324 0.9974 0.9714; 0.5000 0.2460 0.9723; 0.3340 0.1696 0.2156; 0.5006 0.4189 0.2171; 0.5037 0.2549 0.4662; 0.3292 0.1613 0.7232; 0.3315 0.5022 0.9668; 0.5008 0.7495 0.9670; 0.3332 0.6665 0.2174; 0.5031 0.9143 0.2207; 0.5070 0.7425 0.4722; 0.3267 0.6733 0.7190; 0.5030 0.9148 0.7205; 0.6673 0.9975 0.9701; 0.8328 0.2479 0.9717; 0.6665 0.1654 0.2158; 0.8328 0.4157 0.2149; 0.6722 0.9983 0.4694; 0.8326 0.2475 0.4670; 0.6700 0.1579 0.7234; 0.8389 0.4148 0.7241; 0.6702 0.5023 0.9650; 0.8359 0.7525 0.9681; 0.8329 0.9181 0.2173; 0.6733 0.5015 0.4739; 0.8358 0.7534 0.4697; 0.6746 0.6741 0.7213; 0.8387 0.9192 0.7208", "Sr": "0.3339 0.0023 0.4694; 0.4987 0.4154 0.7210", "Ge": "0.3283 0.5034 0.4660; 0.6695 0.6663 0.2164", "N": "0.9984 0.0029 0.2148; 0.1631 0.2518 0.2113; 0.0021 0.1679 0.4726; 0.1616 0.4232 0.4602; 0.0004 0.0031 0.7239; 0.1673 0.2521 0.7266; 0.9994 0.1679 0.9661; 0.1694 0.4198 0.9753; 0.9977 0.5000 0.2127; 0.1645 0.7460 0.2137; 0.9947 0.6614 0.4720; 0.1392 0.9012 0.4601; 0.9994 0.4982 0.7261; 0.1622 0.7523 0.7249; 0.9978 0.6659 0.9665; 0.1636 0.9149 0.9790; 0.3361 0.9970 0.2039; 0.5034 0.2519 0.2121; 0.3320 0.1992 0.4602; 0.5022 0.4253 0.4541; 0.3281 0.9942 0.7377; 0.5008 0.2195 0.7271; 0.3314 0.1664 0.9802; 0.4972 0.4207 0.9865; 0.3310 0.5008 0.2456; 0.5052 0.7462 0.2152; 0.3334 0.6684 0.4611; 0.5275 0.8998 0.4793; 0.3034 0.5158 0.6879; 0.5018 0.7439 0.7243; 0.3330 0.6655 0.9748; 0.5017 0.9138 0.9620; 0.6659 0.9986 0.2141; 0.8331 0.2497 0.2227; 0.6657 0.1648 0.4636; 0.8327 0.4135 0.4648; 0.6731 0.9946 0.7262; 0.8312 0.2495 0.7165; 0.6692 0.1646 0.9761; 0.8333 0.4136 0.9746; 0.6694 0.5051 0.2134; 0.8318 0.7487 0.2212; 0.6731 0.6638 0.4484; 0.8347 0.9181 0.4626; 0.6951 0.5166 0.7269; 0.8375 0.7552 0.7170; 0.6698 0.6692 0.9897; 0.8354 0.9162 0.9761"}}, "run_times": ["one route's r²SCAN+rVV10 relaxations and elastic bands in our DFT code, with starts and steps from PET-MAD (96 atoms): 741 s on 8 vCPUs (AMD EPYC 9755).", "a search for paths with PET-MAD, and its r²SCAN+rVV10 saddles in our DFT code, 2 runs (96 atoms): 2,109 to 4,246 s each on 16 vCPUs (Intel Xeon 6975P-C).", "r²SCAN+rVV10 single points in our DFT code, with a search for lower electronic states and Bader charges (96 atoms): 683 s on 8 vCPUs (AMD EPYC 9755).", "the phases, bands and saddle relaxed again in r²SCAN, in our DFT code, with steps from PET-MAD (96 atoms): 957 s on 8 vCPUs (AMD EPYC 9755).", "r²SCAN single points in our DFT code, with a search for lower electronic states (96 atoms): 193 s on 8 vCPUs (AMD EPYC 9755).", "the phases, bands and saddle relaxed again in PBEsol, in our DFT code, with steps from PET-MAD (96 atoms): 449 s on 8 vCPUs (AMD EPYC 9755).", "PBEsol single points in our DFT code, with a search for lower electronic states (96 atoms): 188 s on 8 vCPUs (AMD EPYC 9755).", "the phases, bands and saddle relaxed again in LDA, in our DFT code, with steps from PET-MAD (96 atoms): 400 s on 8 vCPUs (AMD EPYC 9755).", "LDA single points in our DFT code, with a search for lower electronic states (96 atoms): 184 s on 8 vCPUs (AMD EPYC 9755).", "HSE06 single points in our DFT code, with a search for lower electronic states (96 atoms): 75 s on one H100.", "r²SCAN+rVV10 single points in our DFT code, with a search for lower electronic states and Berry phases (96 atoms): 292 s on 8 vCPUs (AMD EPYC 9755).", "r²SCAN single points in our DFT code, with a search for lower electronic states and Berry phases (96 atoms): 232 s on 8 vCPUs (AMD EPYC 9755).", "PBEsol single points in our DFT code, with a search for lower electronic states and Berry phases (96 atoms): 226 s on 8 vCPUs (AMD EPYC 9755).", "LDA single points in our DFT code, with a search for lower electronic states and Berry phases (96 atoms): 140 s on 8 vCPUs (AMD EPYC 9755)."]}